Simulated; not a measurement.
{"formula": "C30H38S12", "space_group": "P-1", "property": "relaxed structure and formation energy", "method": {"name": "r²SCAN+rVV10", "program": "dft", "known_error": "On molecular and organic crystals with hydrogen in our tests, none with a Hubbard U, it put 14 formation energies 0.1 eV per atom below their measured enthalpies, and made volumes 5% too small, on average. Its competing phases and elements may have used any of our builds. Put on one zero, their energies agreed within 0.13 meV per atom in nine of ten, but about one magnetic run in fifty ended in another state."}, "notes": ["The hull is built from a list of measured and predicted phases of these elements, in the same method. Most of those were relaxed by a learned potential and then loosely by DFT, which in a few left the potential's cell as it was.", "The formation energy leaves out zero-point energy, which matters with so much hydrogen.", "The cohesive energy is relative to free atoms, and not to free molecules.", "An organic compound can lie far above the hull and still keep, since its bonds change only over high barriers.", "The groups are judged by their atoms' distances, and leave out bonds to metals.", "A label such as C1 counts that element's sites, in the structure's order.", "The formation energy is relative to graphite, H₂ molecules and orthorhombic S₈.", "Our list of phases has no other structure of this formula, so none was compared."], "caution": "Some of these results are doubtful; see the notes after them.", "values": {"formation_energy_eV_per_atom": -0.023, "energy_above_hull_meV_per_atom": 130, "cohesive_energy_eV_per_atom": 4.49, "band_gap_eV": 1.58, "gap_is_direct": true, "least_direct_gap_eV": 1.58, "density_g_per_cm3": 1.55, "volume_Å3_per_atom": 10.49, "magnetic_order": "none", "covalent_groups_of_non_metals_per_formula_unit": {"C30H38S12": 1}, "dimensions_of_bonding": 0, "is_polar": false, "nearest_neighbours_Å": {"C–H": 1.08, "C–C": 1.35, "C–S": 1.74}, "neighbours": {"C1, C4, C8 and C13": "2 H at 1.09 to 1.10 Å (105 to 107° apart) and 2 C at 1.52 to 1.53 Å (C–C–C 112 to 114°)", "C2, C6, C12 and C15": "1 C at 1.35 to 1.36 Å and 2 S at 1.74 to 1.76 Å", "C3 and C11": "2 H at 1.09 to 1.10 Å (107° apart), 1 C at 1.52 Å and 1 S at 1.82 to 1.83 Å (C–C–S 114 to 115°)", "C5": "1 H at 1.08 Å and 2 C at 1.39 Å (C–C–C 119°)", "C7 and C10": "2 C at 1.39 to 1.40 Å (121° apart) and 1 S at 1.75 Å", "C9 and C14": "3 H at 1.09 Å and 1 C at 1.52 Å", "H1, H2, H3, H4, H5, H6, H7, H8, H9, H10, H11, H12, H13, H14, H15, H16, H17, H18 and H19": "1 C at 1.08 to 1.10 Å", "S1, S2, S3, S4, S5 and S6": "2 C at 1.74 to 1.83 Å (95 to 103° apart)"}, "lowest_mixture_of_other_formulas": [{"formula": "CH4", "space_group": "I-43m", "share_of_atoms": 0.594, "formation_energy_eV_per_atom": -0.258, "structure_is_from": "the Materials Project"}, {"formula": "C", "share_of_atoms": 0.256}, {"formula": "S", "share_of_atoms": 0.15}], "energy_above_that_mixture_meV_per_atom": 130}, "measured": ["Measured at 294 K: a = 5.363 Å, b = 8.920 Å, c = 19.406 Å, α = 78.67°, β = 86.60° and γ = 85.00° (Gao et al., Chemical Communications (Cambridge, United Kingdom), 2006; COD 7101244). The relaxed volume is 7.3% smaller. In the measured cell, the relaxed fractional coordinates put the farthest atom 0.61 Å from its measured place.", "Measured: volume 11.32 Å³/atom (294 K, diffraction)."], "structure": {"cell": {"a": 5.315, "b": 8.787, "c": 18.527, "alpha": 77.66, "beta": 84.94, "gamma": 84.6}, "sites": [["C", "2i", 0.0404, 0.3925, 0.1068], ["C", "2i", 0.076, 0.083, 0.303], ["C", "2i", -0.0193, 0.1998, 0.7359], ["C", "2i", 0.098, 0.2683, 0.0604], ["C", "2i", 0.0696, 0.6515, 0.4669], ["C", "2i", 0.1411, 0.2296, 0.272], ["C", "2i", 0.1414, 0.3697, 0.4831], ["C", "2i", 0.1143, 0.1224, 0.805], ["C", "2i", 0.14, 0.7709, 0.9695], ["C", "2i", 0.2096, 0.5204, 0.4498], ["C", "2i", 0.2692, 0.4319, 0.141], ["C", "2i", 0.2541, 0.7324, 0.6387], ["C", "2i", 0.2803, 0.2333, 0.8284], ["C", "2i", 0.4384, 0.151, 0.8921], ["C", "2i", 0.4549, 0.6703, 0.6019], ["H", "2i", -0.0257, 0.0817, 0.8503], ["H", "2i", 0.1324, 0.6932, 0.2569], ["H", "2i", 0.0403, 0.4997, 0.9278], ["H", "2i", 0.1252, 0.7677, 0.4417], ["H", "2i", 0.0982, 0.8558, 1.0051], ["H", "2i", 0.1055, 0.6445, 0.849], ["H", "2i", 0.1876, 0.1631, 0.0943], ["H", "2i", 0.226, 0.5341, 0.166], ["H", "2i", 0.1164, 0.2326, 0.6883], ["H", "2i", 0.238, 0.3086, 0.0148], ["H", "2i", 0.1614, 0.3317, 0.844], ["H", "2i", 0.2357, 0.6664, 1.0022], ["H", "2i", 0.2317, 0.019, 0.7945], ["H", "2i", 0.2746, 0.8198, 0.9244], ["H", "2i", 0.3191, 0.1049, 0.9416], ["H", "2i", 0.4284, 0.4575, 0.0997], ["H", "2i", 0.4044, 0.2851, 0.7809], ["H", "2i", 0.4369, 0.7705, 0.093], ["H", "2i", 0.4442, 0.9473, 0.1236], ["S", "2i", 0.0352, 0.6163, 0.696], ["S", "2i", 0.2549, 0.9149, 0.2888], ["S", "2i", 0.1804, 0.9342, 0.6298], ["S", "2i", 0.3414, 0.2137, 0.4616], ["S", "2i", 0.4037, 0.2712, 0.2101], ["S", "2i", 0.4785, 0.5322, 0.3879]], "relaxed_in": "r²SCAN+rVV10", "before_relaxation": {"source": "a measured one from the Crystallography Open Database", "space_group": "P-1", "cell": {"a": 5.363, "b": 8.92, "c": 19.406, "alpha": 78.67, "beta": 86.6, "gamma": 85}, "sites": [["C", "2i", 0.0009, 0.3843, 0.1194], ["C", "2i", 0.0336, 0.0843, 0.3115], ["C", "2i", 0.0359, 0.1934, 0.7245], ["C", "2i", 0.0635, 0.2733, 0.0723], ["C", "2i", 0.0655, 0.6471, 0.4684], ["C", "2i", 0.0951, 0.2255, 0.2815], ["C", "2i", 0.1373, 0.3725, 0.4843], ["C", "2i", 0.1487, 0.1278, 0.7946], ["C", "2i", 0.1623, 0.7581, 0.9653], ["C", "2i", 0.2002, 0.5197, 0.4523], ["C", "2i", 0.2208, 0.4196, 0.1575], ["C", "2i", 0.2822, 0.7309, 0.6332], ["C", "2i", 0.3185, 0.2339, 0.8173], ["C", "2i", 0.4392, 0.1675, 0.8856], ["C", "2i", 0.4726, 0.6692, 0.5981], ["H", "2i", 0.0147, 0.1064, 0.8301], ["H", "2i", 0.0356, 0.7033, 0.2745], ["H", "2i", 0.0706, 0.5207, 0.9082], ["H", "2i", 0.1099, 0.745, 0.4479], ["H", "2i", 0.1098, 0.8265, 0.9968], ["H", "2i", 0.1265, 0.6557, 0.8459], ["H", "2i", 0.133, 0.1776, 0.0998], ["H", "2i", 0.1678, 0.5047, 0.1807], ["H", "2i", 0.169, 0.2005, 0.6882], ["H", "2i", 0.1911, 0.3127, 0.0376], ["H", "2i", 0.2219, 0.3288, 0.8219], ["H", "2i", 0.2349, 0.6634, 0.9915], ["H", "2i", 0.2437, 0.0314, 0.7916], ["H", "2i", 0.2842, 0.8042, 0.9313], ["H", "2i", 0.3118, 0.1449, 0.9222], ["H", "2i", 0.3522, 0.4531, 0.1228], ["H", "2i", 0.4487, 0.2583, 0.7809], ["H", "2i", 0.4563, 0.7597, 0.1028], ["H", "2i", 0.4607, 0.9249, 0.1188], ["S", "2i", 0.0717, 0.6199, 0.6893], ["S", "2i", 0.2038, 0.9152, 0.2994], ["S", "2i", 0.2114, 0.9295, 0.6238], ["S", "2i", 0.3302, 0.218, 0.4623], ["S", "2i", 0.352, 0.2625, 0.2223], ["S", "2i", 0.4602, 0.5302, 0.3924]]}}, "notes_on_the_results": {"notes": ["DFT reaches this structure both by itself and after a learned potential has taken the relaxation's first steps. No distortion of lower symmetry was looked for, except any that an order of spins or orbitals brings, so the crystal may be unstable against one.", "Its volume ends 7% smaller than in the measured structure from which it began. The calculation leaves out thermal and zero-point expansion.", "The strongest bonds, judged by their lengths, form separate C₃₀H₃₈S₁₂ groups, and the shortest contact between those is H–H at 2.23 Å. Between atoms other than H it is C–C at 3.41 Å.", "No moments survive from a start with parallel spins.", "The band gap is direct, at Γ. The conduction bands are as low at a point near k = (0.18, 0.13, 0.19), to within 0.01 eV. Here k is in the reciprocal axes of the conventional cell.", "In our tests on crystals of molecules, so narrow a gap in r²SCAN+rVV10 was typically 25 to 40% narrower than HSE06's, which may itself be too narrow."]}, "run_times": {"relaxation_and_ground_state": ["The learned potential PET-MAD, first guess at the structure, which DFT may not use (80 atoms): 34 s on 4 vCPUs (Intel Xeon).", "r²SCAN+rVV10 single point, 2 runs (80 atoms, 12 k-points, spin-polarised): 13 to 18 s each on 16 vCPUs (AMD EPYC).", "r²SCAN+rVV10 relaxation, 4 runs (80 atoms): from 10 s (12 k-points, 2 steps) to 66 s (12 k-points, 12 steps) on 16 vCPUs, summing to 2.0 min.", "r²SCAN+rVV10 single point with band energies, 2 runs (80 atoms, 12 k-points): 28 s (bands at 24 k-points) and 35 s (bands at 63 k-points) on 16 vCPUs.", "Together these used 60 vCPU-minutes."]}}